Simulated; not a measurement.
{"formula": "GeS2", "space_group": "I4_1/acd", "property": "orbital make-up of the electronic states", "method": {"name": "r²SCAN+rVV10, with Löwdin's projections of the states", "program": "our DFT code", "known_error": "In our tests on 61 crystals, our DFT code and VASP agreed within 0.05 eV on a centre and 1 point on a share nine times in ten, but another choice of orbitals often changes a share by 10 to 60% of itself, and typically moves a centre by 0.1 eV, or by 0.3 for an early metal's d and 0.7 for a metal's p."}, "notes": ["Our DFT code projects the states on free atoms' orbitals, made orthogonal by Löwdin's method, and our own script averages over energy, so counts and shares are approximate.", "A shell's centre is the mean energy of the middle 80% of its filled states, over all its element's atoms, and its marks are the means around their 10% and 90% points. Its count includes its share of the bonds, so a formally empty shell has one too.", "Energies are from the valence-band top, and states are counted down to −17 eV. A shell may have gaps between its marks, so its centre is a mean and needn't be a level. Weight in a distant band can pull a mark far out, and the centre too.", "The shares of the highest filled and the lowest empty state are means over any states that are degenerate with them. Those within 0.3 eV can differ, since a flatter band nearby can outweigh that state.", "The rest of the states lies in shells that aren't named, such as most elements' outer s, or in no orbital, as between the atoms.", "The remaining notes are on the crystal's structure and ground state.", "The gap in r²SCAN+rVV10 is typically 20 to 30% too narrow, by our tests."], "values": {"filled_shells": {"Ge 4s": {"electrons_per_atom": 1.2, "centre_eV": -9.9, "lower_mark_eV": -14.5, "upper_mark_eV": -5.9}, "Ge 4p": {"electrons_per_atom": 2.2, "centre_eV": null, "lower_mark_eV": null, "upper_mark_eV": -2.2}, "S 3p": {"electrons_per_atom": 4.5, "centre_eV": -2.2, "lower_mark_eV": -5.8, "upper_mark_eV": -0.4}}, "shares_within_0.3_eV_of_the_valence_band_top_percent": {"S 3p": 97, "Ge 4p": 1, "the rest": 2}, "shares_within_0.3_eV_of_the_conduction_band_bottom_percent": {"S 3p": 43, "Ge 4s": 29, "Ge 4p": 14, "the rest": 14}, "shares_of_the_highest_filled_state_percent": {"S 3p": 98, "Ge 4p": 1, "the rest": 1}, "shares_of_the_lowest_empty_state_percent": {"S 3p": 46, "Ge 4s": 32, "Ge 4p": 9, "the rest": 13}}, "structure": {"origin_choice": 2, "cell": {"a": 11.046, "c": 18.837}, "sites": [["Ge", "32g", 0.0943, 0.1247, 0.3109], ["S", "16d", 0, 0.25, 0.0137], ["S", "16e", 0.2125, 0, 0.25], ["S", "32g", 0.0307, 0.0136, 0.8759]], "relaxed_in": "r²SCAN+rVV10", "starting_structure": "a calculated one from the Materials Project"}, "ground_state": {"method": "r²SCAN+rVV10", "program": "our DFT code", "energy_above_hull_meV_per_atom": 0, "magnetic_order": "none"}, "notes_on_the_results": {"notes": ["Part of Ge 4p lies far down, among the s bands, which pull its lower mark down to −12.9 eV, and can pull its centre too, which comes out at −6.05 eV, so neither is given as a value."]}, "run_times": {"this_property": ["Our DFT code, r²SCAN+rVV10 single point with density of states (48 atoms, 3×3×3 k-mesh, 6×6×6 k-mesh for the density of states): 1.7 min on 16 vCPUs (AMD EPYC)."]}}